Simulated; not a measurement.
{"formula": "Zn2Mo3O8", "space_group": "P6_3mc", "property": "spin–orbit splittings at the band edges", "method": {"name": "r²SCAN with spin–orbit coupling", "program": "dft", "known_error": "In our tests on 11 semiconductors with no atom heavier than tellurium, r²SCAN's split-off energies were typically 5% under the measured ones (in Carrier and Wei, arXiv:cond-mat/0403409), while its gaps are usually too narrow, and its spin splittings have had only one test against measurement (Sakano et al., arXiv:1205.3005)."}, "notes": ["The bands, and so the gap, were made self-consistent with spin–orbit coupling, with no atom moved.", "Coordinates of k are in the reciprocal axes of the conventional cell.", "The remaining notes are on the crystal's structure and ground state.", "In our tests on oxides, the gap in r²SCAN with a U missed measured ones by 0.5 eV on average, and was about as often too wide as too narrow.", "A U works against bonds between atoms of Mo or W, and favours moments in their place: in our tests with r²SCAN, it removed the pairs of MoO₂'s measured structure, and took the real La₂Mo₂O₇ from 9 to 67 meV per atom above the hull. This crystal has such bonds, so its energy above the hull is probably too high."], "values": {"r²SCAN_gap_without_the_coupling_eV": 1.92, "r²SCAN_gap_with_the_coupling_eV": 1.91, "valence_top_at": "near k = (0.37, 0.17, 0)", "conduction_bottom_at": "near k = (0.44, 0, 0)", "valence_spin_splitting_meV": 6, "conduction_spin_splitting_meV": 3, "conduction_spin_splitting_coefficient_α_eV_Å": "under 0.05"}, "measured": ["Measured: band gap 1.75 eV (polar hexagonal A2Mo3O8 (kamiokite type), single crystal, optical transmittance).", "Measured: band gap 1.9 eV."], "structure": {"cell": {"a": 5.773, "c": 9.91}, "sites": [["Zn", "2b", "1/3", "2/3", 0], ["Zn", "2b", "1/3", "2/3", 0.4318], ["Mo", "6c", 0.1454, 0.8546, 0.6982], ["O", "2a", 0, 0, 0.0554], ["O", "2b", "1/3", "2/3", 0.8039], ["O", "6c", 0.1669, 0.8331, 0.3146], ["O", "6c", 0.4882, 0.5118, 0.5831]], "relaxed_in": "r²SCAN+U (U = 2.7 eV on Mo)", "starting_structure": "a measured one from the Crystallography Open Database"}, "ground_state": {"method": "r²SCAN+U", "program": "dft", "energy_above_hull_meV_per_atom": 94, "magnetic_order": "none"}, "notes_on_the_results": {"notes": ["Without the coupling, neither edge is a threefold level that lies clear of the other bands, so no split-off energy is given.", "Spins at the valence edge: the band's two branches lie 6.4 meV apart. The edge lies 0.189 Å⁻¹ from M, where time reversal makes them meet, and 16 meV higher than the band there. That is more than the splitting, so the edge has been moved by something else, and no Rashba coefficient describes it.", "Spins at the conduction edge: the band's two branches lie 3.3 meV apart. The edge lies 0.079 Å⁻¹ from M, where time reversal makes them meet, and 2.5 meV lower than the band there. Near M they have no splitting that is linear in k, or one with a coefficient under 0.05 eV Å."]}, "run_times": {"this_property": ["r²SCAN single point, 2 runs (26 atoms): 16 s (48 k-points) and 40 s (196 k-points) on 4 vCPUs (Intel Xeon).", "r²SCAN single point with band energies (26 atoms, 48 k-points, bands at 50 k-points): 35 s on 16 vCPUs (Intel Xeon).", "r²SCAN single point with band energies (26 atoms, 48 k-points, bands at 24 k-points): 83 s on 4 vCPUs (Intel Xeon).", "r²SCAN+SOC single point with band energies (26 atoms, 48 k-points, with a search for the band edges): 9.0 min on 16 vCPUs (Intel Xeon).", "Together these used 2.7 vCPU-hours."]}}